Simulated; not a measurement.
{"formula": "CsLiCN2", "space_group": "P2/c", "property": "self-trapping of a carrier as a small polaron", "of": {"carrier": "electron"}, "method": {"name": "r²SCAN supercell at one k-point, searched from several distortions in PBEsol, with the carrier's self-interaction avoided by taking its energy from an orbital of the distorted, neutral cell and its forces from a run with a twentieth of it, and corrected for the cell's size", "program": "VASP 6.6.1, with our DFT code for the permittivities, and pydefect 0.10.1 for the correction", "known_error": "In 34 cases in oxides and halides, of which only three were free holes, it agreed with measurement on whether a carrier traps itself."}, "notes": ["A starting distortion around a single atom was calculated for Cs, and for no other element.", "The remaining notes are on the crystal's structure and ground state.", "The gap in r²SCAN is typically 20 to 30% too narrow, by our tests."], "values": {"trapping_energy_eV": 0.0}, "structure": {"cell": {"a": 6.224, "b": 4.709, "c": 5.969, "beta": 112.86}, "sites": [["Cs", "2e", 0, 0.2414, 0.25], ["Li", "2f", 0.5, 0.9938, 0.25], ["C", "2b", 0.5, 0.5, 0], ["N", "4g", 0.377, 0.2849, 0.9515]], "relaxed_in": "r²SCAN", "starting_structure": "a calculated one from the Alexandria database"}, "ground_state": {"method": "r²SCAN", "program": "our DFT code", "energy_above_hull_meV_per_atom": 51, "magnetic_order": "none"}, "notes_on_the_results": {"notes": ["The supercell has 60 atoms, and its images lie 10.2 Å apart. In that cell, at one mean-value k-point, away from Γ, VASP relaxed two starting distortions with PBEsol, and then with r²SCAN the lowest that stayed localised and the likeliest that didn't. In r²SCAN, at that k-point, the undistorted cell's lowest empty orbital is 64% on Cs, 28% on N and 8% on C, counting only what lies within spheres about the atoms, which would miss much of it if it is s-like. The electron's level is the energy of the lowest empty orbital of the distorted, neutral cell.", "A localised electron is only metastable, and costs 0.11 eV more than a free one at the conduction-band bottom. So the trapping energy is given as 0. Its level lies 2.12 eV below that edge, and the distortion costs 2.23 eV.", "28% of its orbital is on one N, with 27% on one C, 24% on another N and 6% on one Cs nearby. The first N's bond to C, of 1.24 Å, lengthens by 0.08 Å, its 2 bonds to Li, of 2.13 Å, shorten by 0.04 Å, and its 5 bonds to Cs, of 3.13 to 3.93 Å, change by between −0.37 and +0.38 Å. At one C, the angle between its two bonds closes from 180° to 145°.", "These energies already include pydefect's correction for the cell's small size, mostly for the ions' polarisation beyond it. It lowers the electron's energy by 0.46 eV and deepens its level by 0.99 eV, but those parts depend on the supercell, and only the totals belong to the crystal. The correction uses a high-frequency permittivity of 2.7 to 3.4 by axis, and a static permittivity of 9 to 49 by axis."]}, "run_times": {"this_property": ["Our DFT code, r²SCAN single point (10 atoms, 60 k-points): 9 s on 4 vCPUs (Intel Xeon).", "Our DFT code, r²SCAN DFPT Γ-point phonons, permittivity and Born charges with their ground state (10 atoms, 60 k-points, further k-points of its own for the field's response): 19 s on 16 vCPUs (Intel Xeon).", "pydefect, finite-size charge corrections, 2 runs: 6 s each on 4 vCPUs (AMD EPYC)."]}}